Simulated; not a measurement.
{"formula": "Mg0.889Zn0.111Te", "space_group": "F-43m", "property": "random alloy", "of": {"alloy": "Mg1-xZnxTe", "x": 0.111}, "method": {"name": "r²SCAN+rVV10 on a special quasirandom cell of 90 atoms, at 0 K and without the entropy of mixing; the gap is HSE06's without spin–orbit coupling, self-consistent on one k-point, plus what a dense mesh adds in the end members, and with degenerate band edges averaged", "program": "The DFT code, and icet 4.0 for the arrangement", "known_error": "In our tests on 14 alloys of tetrahedral semiconductors, the gap (with spin–orbit coupling, where that was calculated) was on average 0.2 eV narrower than the measured one (mostly at low temperature); outside the nitrides the bowing was on average 0.1 eV off, and usually too small; and six alloys' interaction parameters lay on average 0.03 eV from those fitted to phase diagrams, usually above."}, "notes": ["The gap with spin–orbit coupling is HSE06's, less the 0.26 eV that the coupling takes from the end members' gaps in r²SCAN+rVV10, in proportion.", "The distances are means over each shared site's 4 nearest atoms.", "The formation energy is relative to hcp Mg, hcp Zn and trigonal Te."], "structure": {"cell": {"a": 6.4}, "sites": [[{"Mg": 0.889, "Zn": 0.111}, "4a", 0, 0, 0], ["Te", "4c", 0.25, 0.25, 0.25]], "relaxed_in": "r²SCAN+rVV10", "starting_structure": "one between the relaxed MgTe and ZnTe, both begun in the structure of MgTe, which is a calculated one from the Open Quantum Materials Database"}, "values": {"band_gap_eV": 3.15, "band_gap_with_spin_orbit_eV": 2.89, "gap_type": "direct", "valence_top_at": "Γ", "conduction_bottom_at": "Γ", "gaps_to_the_conduction_edge_at_other_points_eV": {"X": 3.48}, "bowing_at_this_x_eV": 0.67, "end_members_gaps_in_this_structure_eV": {"MgTe": 3.33, "ZnTe": 2.32}, "mixing_energy_meV_per_atom": 6.1, "interaction_parameter_eV_per_shared_site": 0.124, "formation_energy_eV_per_atom": -0.968, "density_g_per_cm3": 3.96, "volume_Å3_per_atom": 32.77, "volume_above_vegards_law_percent": -0.1, "mean_nearest_neighbour_distances_Å": {"Mg–Te": 2.79, "Zn–Te": 2.66}}, "ground_state": {"method": "r²SCAN+rVV10", "program": "dft", "energy_above_hull_meV_per_atom": 6}, "notes_on_the_results": {"notes": ["The structure is the supercell's average, in MgTe's symmetry, and the atoms lie up to 0.16 Å from its sites. A learned potential took the relaxation's first steps, and DFT finished it."]}, "run_times": {"this_property": ["r²SCAN+rVV10 single point, 3 runs (2 atoms): from 2 s (5×5×5 k-mesh) to 6 s (8×8×8 k-mesh) on 4 vCPUs, summing to 12 s.", "r²SCAN+rVV10 relaxation (2 atoms, 5×5×5 k-mesh, 4 steps): 3 s on 4 vCPUs (Intel Xeon 6975P-C).", "r²SCAN+rVV10 single point with band energies, 2 runs (2 atoms, 5×5×5 k-mesh): 2 s (bands at 47 k-points) and 2 s (bands at 11 k-points) on 4 vCPUs (AMD EPYC).", "r²SCAN+rVV10+SOC single point with band energies, 2 runs (2 atoms, 5×5×5 k-mesh): 3 s (bands at 8 k-points) and 3 s (with a search for the band edges over many further k-points) on 4 vCPUs (AMD EPYC).", "The learned potential PET-MAD, first guess at the structure, which DFT may not use (2 atoms): 7 s on 4 vCPUs (AMD EPYC).", "r²SCAN+rVV10 single point, 4 runs (2 atoms): from 4 s to 10 s (both of those: 360 k-points) on 4 vCPUs (AMD EPYC), summing to 24 s.", "r²SCAN+rVV10 relaxation (2 atoms, 6×6×6 k-mesh, 4 steps): 7 s on 4 vCPUs (AMD EPYC).", "r²SCAN+rVV10 relaxation (90 atoms, 2×2×2 k-mesh, 4 steps): 2.1 min on 16 vCPUs (AMD EPYC).", "r²SCAN+rVV10 single point with band energies, 4 runs (2 atoms): from 3 s to 6 s (both of those: 45 k-points, bands at 5 k-points) on 4 vCPUs (AMD EPYC), summing to 19 s.", "r²SCAN+rVV10 single point with band energies (90 atoms, 1 k-point, bands at 8 k-points): 84 s on 16 vCPUs (AMD EPYC).", "The learned potential PET-MAD, relaxations of the shaken end members, with the choice of their supercell (90 atoms): 50 s on 4 vCPUs (AMD EPYC).", "HSE06 single point with band energies, 4 runs (2 atoms, bands at 5 k-points): from 4 s (4×4×4 k-mesh) to 9 s (6×6×6 k-mesh) on 16 vCPUs, summing to 29 s.", "icet and the learned potential PET-MAD, search for a special quasirandom structure, and its relaxation to start DFT from (90 atoms): 44 s on 4 vCPUs (AMD EPYC).", "r²SCAN+rVV10+SOC single point with band energies, 2 runs (2 atoms, 45 k-points, bands at 5 k-points): 7 to 8 s each on 4 vCPUs (AMD EPYC).", "HSE06 single point with unfolded bands (90 atoms, 1 k-point, bands at 3 k-points): 56 min on 32 vCPUs (AMD EPYC).", "Together these used 31 vCPU-hours.", "Of these, the runs added for a random alloy's supercell (methods run: r²SCAN+rVV10, a learned potential, HSE06, r²SCAN+rVV10+SOC) used 31 vCPU-hours.", "A calculation may also rest on runs that weren't added for it.", "Its runs, timed or not, include those on its pure end members."]}}